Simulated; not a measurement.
{"formula": "Lu2Ti2O7", "space_group": "Fd-3m", "property": "Seebeck coefficient against doping and temperature", "of": {"carriers": "electrons"}, "method": {"name": "Boltzmann equation at a constant relaxation time, on HSE06's bands with spin–orbit coupling, as our own script fitted them to its levels and r²SCAN's", "program": "The DFT code and BoltzTraP2 26.3.1"}, "notes": ["BoltzTraP2 interpolated the bands from 72 k-points that symmetry leaves distinct, and misses further points near the edges by about 2 meV.", "Each mass is that of one parabolic band with as many electrons and the same conductivity or Seebeck coefficient.", "While one sign of carrier conducts, the coefficient depends on how the relaxation time changes with energy, and not on its length. The second set of values has scattering in proportion to the density of states, which in doped crystals missed measurements by more, nearly always falling short, and sometimes had the wrong sign.", "Doping only moves the Fermi level in the static crystal's bands, which is crude at 10²¹ per cm³. Phonon drag and polarons are left out, and whether the crystal can be so doped or so heated isn't calculated.", "The remaining notes are on the crystal's structure and ground state.", "A real form can lie above another if it is made at high pressure or temperature. DFT can also misrank two forms, as r²SCAN puts rutile above anatase, and hcp Co above bcc.", "In a wide-gap oxide of Ti, V, Nb, Ta, Mo or W, the gap in r²SCAN is typically 0 to 15% below the measured edge of absorption, by our tests."], "caution": "Some of these results are doubtful; see the notes after them.", "values": {"net_doping_per_cm3": [1e+18, 1e+19, 1e+20, 1e+21], "seebeck_coefficient_microvolt_per_K": {"300 K": [-507, -313, -152, -68], "600 K": [-654, -457, -272, -137], "900 K": [-756, -558, -365, -196]}, "seebeck_coefficient_with_scattering_by_density_of_states_microvolt_per_K": {"300 K": [-432, -238, -74, 2], "600 K": [-543, -346, -160, -22], "900 K": [-633, -435, -241, -72]}, "conductivity_over_relaxation_time_1e18_per_ohm_m_s": {"300 K": [0.024, 0.24, 2.2, 16], "600 K": [0.018, 0.18, 1.7, 12], "900 K": [0.011, 0.11, 1.1, 8.6]}, "fermi_level_above_the_conduction_band_bottom_eV": {"300 K": [-0.09, -0.02, 0.06, 0.2], "600 K": [-0.25, -0.13, 0.0, 0.15], "900 K": [-0.47, -0.29, -0.11, 0.09]}, "conductivity_mass_in_electron_masses": {"300 K": [1.2, 1.2, 1.3, 1.8], "600 K": [1.6, 1.6, 1.7, 2.3], "900 K": [2.6, 2.6, 2.7, 3.3]}, "seebeck_mass_in_electron_masses": {"300 K": [1.1, 1.1, 1.3, 2.3], "600 K": [1.7, 1.8, 1.9, 2.7], "900 K": [2.6, 2.6, 2.6, 3.1]}, "highest_power_factor_over_relaxation_time_1e10_W_per_m_K2_s": {"300 K": 7.3, "600 K": 22, "900 K": 33}, "doping_at_that_power_factor_per_cm3": {"300 K": 7e+20, "600 K": 1e+21, "900 K": 1e+21}, "seebeck_coefficient_at_that_power_factor_microvolt_per_K": {"300 K": -78, "600 K": -137, "900 K": -196}, "with_a_coefficient_of_at_least_100_microvolt_per_K": {"highest_power_factor_over_relaxation_time_1e10_W_per_m_K2_s": {"300 K": 6.9}, "doping_at_that_power_factor_per_cm3": {"300 K": 4e+20}, "seebeck_coefficient_at_that_power_factor_microvolt_per_K": {"300 K": -100}}, "gap_of_these_bands_eV": 4.32}, "structure": {"origin_choice": 2, "cell": {"a": 9.999}, "sites": [["Lu", "16c", 0, 0, 0], ["Ti", "16d", 0.5, 0.5, 0.5], ["O", "8a", 0.125, 0.125, 0.125], ["O", "48f", 0.4179, 0.125, 0.125]], "relaxed_in": "r²SCAN", "starting_structure": "a calculated one from the Materials Project"}, "ground_state": {"method": "r²SCAN", "program": "dft", "energy_above_hull_meV_per_atom": 19, "magnetic_order": "none"}, "notes_on_the_results": {"notes": ["The bands are r²SCAN's, corrected by a fit to HSE06's own levels at 33 k-points. Near the edges the fit misses a point that is left out of it by about 5 meV, on average.", "The bands have a gap of 4.32 eV, against a gap of 3.06 eV in r²SCAN with spin–orbit coupling.", "Within 0.3 eV of their bottom, the conduction bands have minima at Γ (one valley) and at Γ (one valley, shared by 2 bands, 0.11 eV higher).", "The highest power factor is sought among the dopings of 10¹⁷ to 10²¹ per cm³ that give the coefficient the carriers' own sign, and leave the Fermi level within 0.5 eV of the gap. At 600 and 900 K it is still rising at one of those limits. At 300 K its coefficient is under 100 μV/K in size, so the carriers' own conduction of heat would leave a poor thermoelectric.", "The remaining notes are on the crystal's structure and ground state.", "The crystal lies 19 meV per atom above another structure of this formula, one built by analogy with a form of Tb₂Ti₂O₇, in space group P2_1."], "on_the_method": {"known_error": "In our only tests with gaps over 1 eV in r²SCAN, on three oxides and TiCoSb, whose gaps reach 2.2 eV, it fell short of all 14 measured coefficients, typically by a third."}}, "run_times": {"this_property": ["r²SCAN+SOC single point with band energies, 7 runs (22 atoms, 4×4×4 k-mesh): from 12 s (bands at 3 k-points) to 31 s (bands at 34 k-points) on 16 vCPUs (AMD EPYC), summing to 2.3 min.", "Gaussian-process model of a hybrid's correction to the bands, 3 runs: 1 to 2 s each on 4 vCPUs (AMD EPYC), summing to 5 s.", "HSE06+SOC single point with band energies, 5 runs (22 atoms, 16 k-points, bands at 6 k-points, light settings): 79 to 88 s each on 32 vCPUs (AMD EPYC), summing to 7.0 min.", "BoltzTraP2, band interpolation and Boltzmann transport (22 atoms, 20 bands, 72 irreducible k-points): 7 s on 4 vCPUs (AMD EPYC).", "BoltzTraP2, band interpolation and search for valleys (22 atoms, 20 bands, 72 irreducible k-points): 2 s on 4 vCPUs (AMD EPYC).", "Together these used 4.4 vCPU-hours."]}}